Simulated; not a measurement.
{"formula": "LiEuPS4", "space_group": "I4_1/acd", "property": "infrared spectrum", "method": {"name": "r²SCAN, from the harmonic vibrations at Γ and the Born charges, with those charges from Berry phases, and with the electronic permittivity in HSE06", "program": "dft", "known_error": "In our tests of r²SCAN on 200 measured infrared and Raman lines of 41 crystals, half of the frequencies were within 1.6% and nine in ten within 7%, soft ones worst, but no intensity was compared with a measurement; none of those tests was on a magnet."}, "notes": ["In our tests HSE06's electronic permittivity was 5% below the measured one in MnO, but 20 and 51% above it in two compounds of Eu.", "By symmetry, the optical modes are 8A1g + 10B1g + 11B2g + 22Eg, seen in Raman spectra alone; 11A2u + 21Eu, seen in infrared spectra alone; and 9A1u + 11A2g + 9B1u + 10B2u, seen in neither.", "Only a few kinds of bond are examined in naming a mode's motion, so it may also stretch others.", "The lines are at their harmonic, transverse frequencies. Stability away from Γ wasn't calculated. Intensities are areas, averaged over directions and for a mole of the formula as it's written. A relative one has the largest as 100, and is null where symmetry forbids the line. Brackets give the direction of the field that is absorbed. Only the main shares of the kinetic energy are given.", "The remaining notes are on the crystal's structure and ground state.", "r²SCAN can make the volume of a compound of divalent Eu 5% too small.", "r²SCAN puts europium's filled 4f states too high, so the real gap may be much wider than r²SCAN's.", "r²SCAN can choose the wrong magnetic order, or give one to a crystal that really has none."], "caution": "Some of these results are doubtful; see the notes after them.", "values": {"infrared_active_lines": 32, "strongest_line_cm-1": 435, "its_intensity_km_per_mol": 587, "total_intensity_km_per_mol": 2024, "highest_polar_longitudinal_frequency_cm-1": 587, "lines": [{"frequency_cm-1": 42, "symmetry": "Eg", "relative_intensity": null, "raman_active": true, "kinetic_energy": "Eu 75%, S 21%"}, {"frequency_cm-1": 45, "symmetry": "B2g", "relative_intensity": null, "raman_active": true, "kinetic_energy": "Eu 62%, S 28%"}, {"frequency_cm-1": 51, "symmetry": "A2g", "relative_intensity": null, "raman_active": false, "kinetic_energy": "Eu 66%, S 25%"}, {"frequency_cm-1": 52, "symmetry": "Eu (⊥ c)", "relative_intensity": 0, "raman_active": false, "kinetic_energy": "Eu 46%, S 43%"}, {"frequency_cm-1": 53, "symmetry": "Eg", "relative_intensity": null, "raman_active": true, "kinetic_energy": "Eu 78%, S 19%"}, {"frequency_cm-1": 55, "symmetry": "Eu (⊥ c)", "relative_intensity": 0, "raman_active": false, "kinetic_energy": "Eu 86%"}, {"frequency_cm-1": 56, "symmetry": "Eg", "relative_intensity": null, "raman_active": true, "kinetic_energy": "Eu 66%, S 26%"}, {"frequency_cm-1": 64, "symmetry": "B1g", "relative_intensity": null, "raman_active": true, "kinetic_energy": "Eu 95%"}, {"frequency_cm-1": 65, "symmetry": "A2u (∥ c)", "relative_intensity": 0, "raman_active": false, "kinetic_energy": "Eu 81%"}, {"frequency_cm-1": 66, "symmetry": "Eg", "relative_intensity": null, "raman_active": true, "kinetic_energy": "Eu 59%, S 34%"}, {"frequency_cm-1": 70, "symmetry": "Eu (⊥ c)", "relative_intensity": 0, "raman_active": false, "kinetic_energy": "S 72%, P 16%", "motion": "shifts PS₄ groups"}, {"frequency_cm-1": 72, "symmetry": "B1g", "relative_intensity": null, "raman_active": true, "kinetic_energy": "S 71%, P 21%", "motion": "shifts PS₄ groups"}, {"frequency_cm-1": 73, "symmetry": "A1u", "relative_intensity": null, "raman_active": false, "kinetic_energy": "Eu 97%"}, {"frequency_cm-1": 74, "symmetry": "Eu (⊥ c)", "relative_intensity": 0, "raman_active": false, "kinetic_energy": "Eu 82%, S 16%"}, {"frequency_cm-1": 75, "symmetry": "B1u", "relative_intensity": null, "raman_active": false, "kinetic_energy": "Eu 92%"}, {"frequency_cm-1": 81, "symmetry": "A2g", "relative_intensity": null, "raman_active": false, "kinetic_energy": "S 82%, Li 16%", "motion": "turns PS₄ groups"}, {"frequency_cm-1": 82, "symmetry": "B2g", "relative_intensity": null, "raman_active": true, "kinetic_energy": "S 80%", "motion": "turns PS₄ groups"}, {"frequency_cm-1": 87, "symmetry": "A1g", "relative_intensity": null, "raman_active": true, "kinetic_energy": "S 74%, P 22%", "motion": "shifts PS₄ groups"}, {"frequency_cm-1": 89, "symmetry": "B1g", "relative_intensity": null, "raman_active": true, "kinetic_energy": "Eu 94%"}, {"frequency_cm-1": 91, "symmetry": "B2u", "relative_intensity": null, "raman_active": false, "kinetic_energy": "S 82%, Li 16%", "motion": "turns PS₄ groups"}, {"frequency_cm-1": 91, "symmetry": "Eu (⊥ c)", "relative_intensity": 8, "raman_active": false, "kinetic_energy": "S 46%, Eu 41%", "motion": "stretches Eu–S"}, {"frequency_cm-1": 95, "symmetry": "Eg", "relative_intensity": null, "raman_active": true, "kinetic_energy": "S 64%, Eu 24%", "motion": "stretches Eu–S"}, {"frequency_cm-1": 96, "symmetry": "A2u (∥ c)", "relative_intensity": 5, "raman_active": false, "kinetic_energy": "S 50%, Eu 36%"}, {"frequency_cm-1": 100, "symmetry": "Eg", "relative_intensity": null, "raman_active": true, "kinetic_energy": "S 55%, Eu 33%", "motion": "stretches Eu–S"}, {"frequency_cm-1": 104, "symmetry": "Eu (⊥ c)", "relative_intensity": 0, "raman_active": false, "kinetic_energy": "Eu 46%, S 45%"}, {"frequency_cm-1": 106, "symmetry": "A2u (∥ c)", "relative_intensity": 6, "raman_active": false, "kinetic_energy": "S 71%", "motion": "stretches Eu–S"}, {"frequency_cm-1": 106, "symmetry": "B2g", "relative_intensity": null, "raman_active": true, "kinetic_energy": "S 53%, Eu 32%", "motion": "shifts PS₄ groups"}, {"frequency_cm-1": 108, "symmetry": "Eu (⊥ c)", "relative_intensity": 4, "raman_active": false, "kinetic_energy": "S 67%, Eu 15%", "motion": "shifts PS₄ groups"}, {"frequency_cm-1": 109, "symmetry": "A2g", "relative_intensity": null, "raman_active": false, "kinetic_energy": "S 71%, P 16%", "motion": "shifts PS₄ groups"}, {"frequency_cm-1": 111, "symmetry": "Eg", "relative_intensity": null, "raman_active": true, "kinetic_energy": "S 65%, Eu 21%", "motion": "stretches Eu–S"}, {"frequency_cm-1": 113, "symmetry": "A2u (∥ c)", "relative_intensity": 0, "raman_active": false, "kinetic_energy": "S 73%", "motion": "shifts PS₄ groups"}, {"frequency_cm-1": 114, "symmetry": "A2g", "relative_intensity": null, "raman_active": false, "kinetic_energy": "S 60%, Eu 25%", "motion": "shifts PS₄ groups"}, {"frequency_cm-1": 115, "symmetry": "B2u", "relative_intensity": null, "raman_active": false, "kinetic_energy": "S 75%, P 16%", "motion": "shifts PS₄ groups"}, {"frequency_cm-1": 118, "symmetry": "B1u", "relative_intensity": null, "raman_active": false, "kinetic_energy": "S 75%, P 25%", "motion": "shifts PS₄ groups"}, {"frequency_cm-1": 119, "symmetry": "B2g", "relative_intensity": null, "raman_active": true, "kinetic_energy": "S 73%, P 18%", "motion": "shifts PS₄ groups"}, {"frequency_cm-1": 123, "symmetry": "Eg", "relative_intensity": null, "raman_active": true, "kinetic_energy": "S 69%, Eu 17%", "motion": "stretches Eu–S"}, {"frequency_cm-1": 125, "symmetry": "A2u (∥ c)", "relative_intensity": 3, "raman_active": false, "kinetic_energy": "S 71%, Li 17%", "motion": "turns PS₄ groups"}, {"frequency_cm-1": 126, "symmetry": "B2u", "relative_intensity": null, "raman_active": false, "kinetic_energy": "S 78%, P 22%", "motion": "shifts PS₄ groups"}, {"frequency_cm-1": 130, "symmetry": "B2u", "relative_intensity": null, "raman_active": false, "kinetic_energy": "S 80%", "motion": "turns PS₄ groups"}, {"frequency_cm-1": 131, "symmetry": "Eg", "relative_intensity": null, "raman_active": true, "kinetic_energy": "S 69%, P 23%", "motion": "shifts PS₄ groups"}, {"frequency_cm-1": 131, "symmetry": "B1u", "relative_intensity": null, "raman_active": false, "kinetic_energy": "S 95%", "motion": "turns PS₄ groups"}, {"frequency_cm-1": 133, "symmetry": "Eu (⊥ c)", "relative_intensity": 9, "raman_active": false, "kinetic_energy": "S 69%, Eu 16%", "motion": "stretches Eu–S"}, {"frequency_cm-1": 134, "symmetry": "A1u", "relative_intensity": null, "raman_active": false, "kinetic_energy": "S 74%, P 26%", "motion": "shifts PS₄ groups"}, {"frequency_cm-1": 137, "symmetry": "A1g", "relative_intensity": null, "raman_active": true, "kinetic_energy": "S 100%", "motion": "turns PS₄ groups"}, {"frequency_cm-1": 137, "symmetry": "A1u", "relative_intensity": null, "raman_active": false, "kinetic_energy": "S 98%", "motion": "turns PS₄ groups"}, {"frequency_cm-1": 138, "symmetry": "Eg", "relative_intensity": null, "raman_active": true, "kinetic_energy": "S 81%", "motion": "turns PS₄ groups"}, {"frequency_cm-1": 139, "symmetry": "B1g", "relative_intensity": null, "raman_active": true, "kinetic_energy": "S 95%", "motion": "turns PS₄ groups"}, {"frequency_cm-1": 142, "symmetry": "Eu (⊥ c)", "relative_intensity": 0, "raman_active": false, "kinetic_energy": "S 88%", "motion": "turns PS₄ groups"}, {"frequency_cm-1": 146, "symmetry": "A2g", "relative_intensity": null, "raman_active": false, "kinetic_energy": "S 79%", "motion": "turns PS₄ groups"}, {"frequency_cm-1": 147, "symmetry": "B2g", "relative_intensity": null, "raman_active": true, "kinetic_energy": "S 83%", "motion": "turns PS₄ groups"}, {"frequency_cm-1": 189, "symmetry": "Eg", "relative_intensity": null, "raman_active": true, "kinetic_energy": "S 93%", "motion": "bends PS₄ groups"}, {"frequency_cm-1": 196, "symmetry": "A1u", "relative_intensity": null, "raman_active": false, "kinetic_energy": "S 94%", "motion": "bends PS₄ groups"}, {"frequency_cm-1": 197, "symmetry": "B1u", "relative_intensity": null, "raman_active": false, "kinetic_energy": "S 93%", "motion": "bends PS₄ groups"}, {"frequency_cm-1": 211, "symmetry": "B1g", "relative_intensity": null, "raman_active": true, "kinetic_energy": "S 99%", "motion": "bends PS₄ groups"}, {"frequency_cm-1": 213, "symmetry": "Eu (⊥ c)", "relative_intensity": 0, "raman_active": false, "kinetic_energy": "S 98%", "motion": "bends PS₄ groups"}, {"frequency_cm-1": 215, "symmetry": "Eg", "relative_intensity": null, "raman_active": true, "kinetic_energy": "S 98%", "motion": "bends PS₄ groups"}, {"frequency_cm-1": 218, "symmetry": "B1u", "relative_intensity": null, "raman_active": false, "kinetic_energy": "S 99%", "motion": "bends PS₄ groups"}, {"frequency_cm-1": 222, "symmetry": "A1g", "relative_intensity": null, "raman_active": true, "kinetic_energy": "S 100%", "motion": "bends PS₄ groups"}, {"frequency_cm-1": 223, "symmetry": "A1u", "relative_intensity": null, "raman_active": false, "kinetic_energy": "S 99%", "motion": "bends PS₄ groups"}, {"frequency_cm-1": 224, "symmetry": "Eu (⊥ c)", "relative_intensity": 0, "raman_active": false, "kinetic_energy": "S 99%", "motion": "bends PS₄ groups"}, {"frequency_cm-1": 231, "symmetry": "B1g", "relative_intensity": null, "raman_active": true, "kinetic_energy": "S 98%", "motion": "bends PS₄ groups"}, {"frequency_cm-1": 233, "symmetry": "A1g", "relative_intensity": null, "raman_active": true, "kinetic_energy": "S 99%", "motion": "bends PS₄ groups"}, {"frequency_cm-1": 249, "symmetry": "Eg", "relative_intensity": null, "raman_active": true, "kinetic_energy": "S 67%, P 19%", "motion": "bends PS₄ groups"}, {"frequency_cm-1": 251, "symmetry": "B2u", "relative_intensity": null, "raman_active": false, "kinetic_energy": "S 65%, P 18%, Li 17%", "motion": "bends PS₄ groups"}, {"frequency_cm-1": 252, "symmetry": "A2u (∥ c)", "relative_intensity": 2, "raman_active": false, "kinetic_energy": "S 69%, P 18%", "motion": "bends PS₄ groups"}, {"frequency_cm-1": 253, "symmetry": "A2g", "relative_intensity": null, "raman_active": false, "kinetic_energy": "S 76%, P 16%", "motion": "bends PS₄ groups"}, {"frequency_cm-1": 257, "symmetry": "A2g", "relative_intensity": null, "raman_active": false, "kinetic_energy": "S 64%, Li 21%", "motion": "bends PS₄ groups"}, {"frequency_cm-1": 257, "symmetry": "Eu (⊥ c)", "relative_intensity": 1, "raman_active": false, "kinetic_energy": "S 65%, Li 20%", "motion": "bends PS₄ groups"}, {"frequency_cm-1": 260, "symmetry": "Eu (⊥ c)", "relative_intensity": 0, "raman_active": false, "kinetic_energy": "S 73%, P 17%", "motion": "bends PS₄ groups"}, {"frequency_cm-1": 260, "symmetry": "B2g", "relative_intensity": null, "raman_active": true, "kinetic_energy": "S 62%, Li 24%", "motion": "bends PS₄ groups"}, {"frequency_cm-1": 263, "symmetry": "B2g", "relative_intensity": null, "raman_active": true, "kinetic_energy": "S 73%, P 18%", "motion": "bends PS₄ groups"}, {"frequency_cm-1": 267, "symmetry": "A2u (∥ c)", "relative_intensity": 0, "raman_active": false, "kinetic_energy": "S 75%", "motion": "bends PS₄ groups"}, {"frequency_cm-1": 268, "symmetry": "B2u", "relative_intensity": null, "raman_active": false, "kinetic_energy": "S 73%, Li 16%", "motion": "bends PS₄ groups"}, {"frequency_cm-1": 271, "symmetry": "Eg", "relative_intensity": null, "raman_active": true, "kinetic_energy": "S 70%, P 15%", "motion": "bends PS₄ groups"}, {"frequency_cm-1": 277, "symmetry": "B1g", "relative_intensity": null, "raman_active": true, "kinetic_energy": "S 85%", "motion": "bends PS₄ groups"}, {"frequency_cm-1": 278, "symmetry": "Eu (⊥ c)", "relative_intensity": 1, "raman_active": false, "kinetic_energy": "S 85%", "motion": "bends PS₄ groups"}, {"frequency_cm-1": 281, "symmetry": "A1g", "relative_intensity": null, "raman_active": true, "kinetic_energy": "S 84%", "motion": "bends PS₄ groups"}, {"frequency_cm-1": 285, "symmetry": "B1u", "relative_intensity": null, "raman_active": false, "kinetic_energy": "S 90%", "motion": "bends PS₄ groups"}, {"frequency_cm-1": 285, "symmetry": "Eg", "relative_intensity": null, "raman_active": true, "kinetic_energy": "S 90%", "motion": "bends PS₄ groups"}, {"frequency_cm-1": 287, "symmetry": "A1u", "relative_intensity": null, "raman_active": false, "kinetic_energy": "S 91%", "motion": "bends PS₄ groups"}, {"frequency_cm-1": 313, "symmetry": "Eg", "relative_intensity": null, "raman_active": true, "kinetic_energy": "Li 68%, S 32%"}, {"frequency_cm-1": 314, "symmetry": "A2u (∥ c)", "relative_intensity": 3, "raman_active": false, "kinetic_energy": "Li 68%, S 32%"}, {"frequency_cm-1": 317, "symmetry": "Eu (⊥ c)", "relative_intensity": 11, "raman_active": false, "kinetic_energy": "Li 62%, S 38%"}, {"frequency_cm-1": 318, "symmetry": "A2g", "relative_intensity": null, "raman_active": false, "kinetic_energy": "Li 68%, S 31%"}, {"frequency_cm-1": 318, "symmetry": "B2u", "relative_intensity": null, "raman_active": false, "kinetic_energy": "Li 63%, S 37%"}, {"frequency_cm-1": 322, "symmetry": "Eu (⊥ c)", "relative_intensity": 2, "raman_active": false, "kinetic_energy": "Li 72%, S 28%"}, {"frequency_cm-1": 322, "symmetry": "A2u (∥ c)", "relative_intensity": 5, "raman_active": false, "kinetic_energy": "Li 67%, S 33%"}, {"frequency_cm-1": 323, "symmetry": "B2g", "relative_intensity": null, "raman_active": true, "kinetic_energy": "Li 64%, S 36%"}, {"frequency_cm-1": 325, "symmetry": "A2g", "relative_intensity": null, "raman_active": false, "kinetic_energy": "Li 61%, S 39%"}, {"frequency_cm-1": 325, "symmetry": "B2g", "relative_intensity": null, "raman_active": true, "kinetic_energy": "Li 62%, S 38%"}, {"frequency_cm-1": 325, "symmetry": "Eg", "relative_intensity": null, "raman_active": true, "kinetic_energy": "Li 66%, S 34%"}, {"frequency_cm-1": 330, "symmetry": "B2u", "relative_intensity": null, "raman_active": false, "kinetic_energy": "Li 63%, S 37%"}, {"frequency_cm-1": 407, "symmetry": "B1g", "relative_intensity": null, "raman_active": true, "kinetic_energy": "S 99%", "motion": "stretches P–S symmetrically"}, {"frequency_cm-1": 409, "symmetry": "B1u", "relative_intensity": null, "raman_active": false, "kinetic_energy": "S 100%", "motion": "stretches P–S symmetrically"}, {"frequency_cm-1": 410, "symmetry": "Eg", "relative_intensity": null, "raman_active": true, "kinetic_energy": "S 100%", "motion": "stretches P–S symmetrically"}, {"frequency_cm-1": 410, "symmetry": "Eu (⊥ c)", "relative_intensity": 2, "raman_active": false, "kinetic_energy": "S 99%", "motion": "stretches P–S symmetrically"}, {"frequency_cm-1": 410, "symmetry": "A1u", "relative_intensity": null, "raman_active": false, "kinetic_energy": "S 99%", "motion": "stretches P–S symmetrically"}, {"frequency_cm-1": 412, "symmetry": "A1g", "relative_intensity": null, "raman_active": true, "kinetic_energy": "S 99%", "motion": "stretches P–S symmetrically"}, {"frequency_cm-1": 435, "symmetry": "Eu (⊥ c)", "relative_intensity": 100, "raman_active": false, "kinetic_energy": "Li 82%"}, {"frequency_cm-1": 436, "symmetry": "B1g", "relative_intensity": null, "raman_active": true, "kinetic_energy": "Li 82%"}, {"frequency_cm-1": 436, "symmetry": "A1g", "relative_intensity": null, "raman_active": true, "kinetic_energy": "Li 81%"}, {"frequency_cm-1": 459, "symmetry": "Eg", "relative_intensity": null, "raman_active": true, "kinetic_energy": "Li 94%"}, {"frequency_cm-1": 468, "symmetry": "B1u", "relative_intensity": null, "raman_active": false, "kinetic_energy": "Li 94%"}, {"frequency_cm-1": 468, "symmetry": "A1u", "relative_intensity": null, "raman_active": false, "kinetic_energy": "Li 94%"}, {"frequency_cm-1": 547, "symmetry": "Eu (⊥ c)", "relative_intensity": 90, "raman_active": false, "kinetic_energy": "P 62%, S 36%", "motion": "stretches P–S antisymmetrically"}, {"frequency_cm-1": 548, "symmetry": "Eg", "relative_intensity": null, "raman_active": true, "kinetic_energy": "P 63%, S 36%", "motion": "stretches P–S antisymmetrically"}, {"frequency_cm-1": 553, "symmetry": "A2u (∥ c)", "relative_intensity": 20, "raman_active": false, "kinetic_energy": "P 63%, S 36%", "motion": "stretches P–S antisymmetrically"}, {"frequency_cm-1": 554, "symmetry": "B1u", "relative_intensity": null, "raman_active": false, "kinetic_energy": "P 65%, S 35%", "motion": "stretches P–S antisymmetrically"}, {"frequency_cm-1": 557, "symmetry": "A2g", "relative_intensity": null, "raman_active": false, "kinetic_energy": "P 63%, S 36%", "motion": "stretches P–S antisymmetrically"}, {"frequency_cm-1": 559, "symmetry": "B2u", "relative_intensity": null, "raman_active": false, "kinetic_energy": "P 63%, S 36%", "motion": "stretches P–S antisymmetrically"}, {"frequency_cm-1": 559, "symmetry": "A1g", "relative_intensity": null, "raman_active": true, "kinetic_energy": "P 58%, S 30%", "motion": "stretches P–S antisymmetrically"}, {"frequency_cm-1": 560, "symmetry": "Eu (⊥ c)", "relative_intensity": 11, "raman_active": false, "kinetic_energy": "P 60%, S 33%", "motion": "stretches P–S antisymmetrically"}, {"frequency_cm-1": 561, "symmetry": "A2u (∥ c)", "relative_intensity": 52, "raman_active": false, "kinetic_energy": "P 62%, S 36%", "motion": "stretches P–S antisymmetrically"}, {"frequency_cm-1": 562, "symmetry": "B2g", "relative_intensity": null, "raman_active": true, "kinetic_energy": "P 62%, S 36%", "motion": "stretches P–S antisymmetrically"}, {"frequency_cm-1": 562, "symmetry": "Eg", "relative_intensity": null, "raman_active": true, "kinetic_energy": "P 63%, S 35%", "motion": "stretches P–S antisymmetrically"}, {"frequency_cm-1": 564, "symmetry": "A1u", "relative_intensity": null, "raman_active": false, "kinetic_energy": "P 64%, S 36%", "motion": "stretches P–S antisymmetrically"}, {"frequency_cm-1": 570, "symmetry": "Eu (⊥ c)", "relative_intensity": 6, "raman_active": false, "kinetic_energy": "P 60%, S 33%", "motion": "stretches P–S antisymmetrically"}, {"frequency_cm-1": 571, "symmetry": "B1g", "relative_intensity": null, "raman_active": true, "kinetic_energy": "P 59%, S 30%", "motion": "stretches P–S antisymmetrically"}, {"frequency_cm-1": 576, "symmetry": "A2g", "relative_intensity": null, "raman_active": false, "kinetic_energy": "P 60%, S 37%", "motion": "stretches P–S antisymmetrically"}, {"frequency_cm-1": 577, "symmetry": "Eg", "relative_intensity": null, "raman_active": true, "kinetic_energy": "P 62%, S 37%", "motion": "stretches P–S antisymmetrically"}, {"frequency_cm-1": 582, "symmetry": "B2g", "relative_intensity": null, "raman_active": true, "kinetic_energy": "P 61%, S 37%", "motion": "stretches P–S antisymmetrically"}, {"frequency_cm-1": 583, "symmetry": "B2u", "relative_intensity": null, "raman_active": false, "kinetic_energy": "P 60%, S 38%", "motion": "stretches P–S antisymmetrically"}]}, "structure": {"origin_choice": 2, "cell": {"a": 11.451, "c": 19.928}, "sites": [["Li", "16e", 0.2168, 0, 0.25], ["Eu", "8a", 0, 0.25, 0.375], ["Eu", "8b", 0, 0.25, 0.125], ["P", "16e", 0.4658, 0, 0.25], ["S", "32g", 0.0669, 0.0027, 0.3347], ["S", "32g", 0.101, 0.1162, 0.5025]], "relaxed_in": "r²SCAN", "starting_structure": "a measured one from the Crystallography Open Database"}, "ground_state": {"method": "r²SCAN", "program": "dft", "energy_above_hull_meV_per_atom": 0, "magnetic_order": "ferromagnetic", "kind_of_order_is_decided_in_this_method": false}, "notes_on_the_results": {"notes": ["The second strongest line, at 547 cm⁻¹, is 90% as strong as the strongest, so a small error could make them change places.", "The Born charges, as means over directions and each element's atoms, are 0.93 for Li, 2.37 for Eu, 2.54 for P and −1.46 for S. A line's dipole needn't follow from the mean Born charges, since their principal values run from 0.57 to 1.54 for Li and from −2.22 to −1.00 for S.", "The remaining notes are on the crystal's structure and ground state.", "The magnetic order is undecided, since the lowest states are too close to rank with confidence."]}, "run_times": {"this_property": ["r²SCAN finite-difference Γ-point phonons with their ground state (56 atoms, 32 k-points, spin-polarised): 75 min on 16 vCPUs (Intel Xeon).", "r²SCAN single point with Berry-phase polarisation, 23 runs (56 atoms, 4×4×4 k-mesh, spin-polarised): 77 s to 8.9 min each on 16 vCPUs (Intel Xeon), summing to 2.2 h.", "HSE06 single point (56 atoms, 2×2×2 k-mesh, spin-polarised): 2.6 min on 16 vCPUs (Intel Xeon).", "HSE06 DFPT permittivity and Born charges with their ground state (56 atoms, 2×2×2 k-mesh, further k-points of its own for the field's response, spin-polarised): 34 min on 32 vCPUs (Intel Xeon).", "Together these used 74 vCPU-hours."]}}